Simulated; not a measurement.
{"what": "Modifying a surface, as before an etch: added S, on bare Nb(110)", "coverage": "3 S atoms in the cell, which is 3.3 per nm², or 1/4 for each (1×1) cell of the unreconstructed face", "series": "The coverage changes, through 1, 3, 4, 6, 9, 12 and 18 in the cell.", "method": "Plane-wave PAW DFT in our DFT code, with a smooth cutoff centred on 570 eV, a shifted 3×4 mesh, a dipole correction, and Gaussian smearing of 0.2 eV, extrapolated to zero. Slabs and gases were relaxed in r²SCAN+rVV10. RPBE and rev-vdW-DF2 are single points on the r²SCAN+rVV10 structures and lattice, and of those only rev-vdW-DF2 has dispersion. The cell keeps the untreated lattice, so a modified layer can be strained. Energies have no zero-point, thermal or spin–orbit terms, and none is a barrier. Each slab's energy had a search for lower electronic states, spin-polarised ones included. Each gas is the lowest of a few shapes, in each functional's own lowest spin, which needn't be the measured ground state.", "starting_surface": "Nb₆₀, over 92.1 Å². The slab was cut from the bulk crystal, with 5 atomic layers. The lowest 2 are held at the bulk's places.", "search": "Basin hopping with short anneals, on the learned potentials PET-MAD-XS and PET-MAD-S (1.6), which have no spin, tried 7,962 structures, with the added atoms on the surface, in its bonds and beneath it. The lowest structures with other added elements were also tried here, first on a learned potential. The surface's own atoms could move, but none was added or lost. A structure didn't count if a molecule had come off, if two like added atoms had bonded, if one lay among the held atoms, or if it stood over 6 Å above the starting top. DFT calculated 10 of them and relaxed 3, with PET-MAD-S choosing the optimiser's steps. DFT ranked them without spin, apart from the few that had a search for lower states. The lowest in this cell needn't be the real surface's form, nor one that it can reach.", "known_errors": "This kind's check against measurements passed for structures, and missed for energies and levels. In r²SCAN+rVV10, 25 bond lengths of adatoms on metals, Si and Ge were off by a mean 1.3% (0.03 Å), and the commonest site was right in all 30 layers, though for I on Ni(100) the lowest structure was a rebuilt one, and not the measured overlayer. It overbound H, O, Cl and I on metals by a mean 12% of the bond to the free atom (0.41 eV in 14 cases, against a mark of 8%), and by 28% in the four with a halogen. On those 14, rev-vdW-DF2 erred by 12% and RPBE by 5%. They take the lowest calculated coverage, which can be below the measured one. In r²SCAN+rVV10, eight changes of a work function, ionisation energy or electron affinity were off by a mean 38% (0.51 eV, against a mark of 25%), and 11 of 12 measured signs were right. The largest error was 87% (2.6 eV), for O on diamond, where the search found a rebuilt layer that the real surface needn't have. Against nine measured enthalpies of reactions among main-group gases, the bare electronic energies were off by a mean 2% (0.16 eV) in r²SCAN+rVV10, 8% in RPBE, 5% in rev-vdW-DF2 and 2% in HSE06. Against four of tungsten's fluorides, which also lack spin–orbit coupling, r²SCAN+rVV10 overbound by a mean 7% (0.9 eV). Removal energies haven't been checked against measurements, and aren't etch rates. They can jump by several eV between coverages, with how well the hole heals. Of about 1,600 whose remaining atoms another calculation also reached, a fifth were over 10% lower with the rest in its lowest known form. RPBE's removal energies can be far below the others'. In one test each on Si, TiN and HfO₂, relaxing the slabs in RPBE at its own volume raised them by 1, 5 and 19% (up to 0.65 eV), which closed under a fifth of that difference. A second search, twice as hard and from another seed, ended over 0.05 eV a cell above or below the first in 3 of 78 plain overlayers, and in 33 of 76 rebuilt layers. Those 33 differed by a median 3% of the mean reaction energy (0.04 eV), and four by over 10%. On the same structures and one k-point, VASP differed from our DFT code by a mean 0.7% in both 173 reaction energies (0.01 eV) and 100 removal energies (0.03 eV).", "lowest_structure_in_r²SCAN+rVV10": "The added atoms lie on the surface, and break none of its back bonds.", "reaction_energies_eV (negative is downhill)": [{"reaction": "1/2 S₂(g) → S(surface)", "mean_from_the_starting_surface": {"r²SCAN+rVV10": -4.44, "RPBE": -3.7, "rev-vdW-DF2": -4.15}, "methods_on_its_sign": "they agree", "mean_from_1_to_3_in_the_cell": {"r²SCAN+rVV10": -4.45, "RPBE": -3.7, "rev-vdW-DF2": -4.16}}, {"reaction": "S(g) → S(surface)", "mean_from_the_starting_surface": {"r²SCAN+rVV10": -6.87, "RPBE": -6.04, "rev-vdW-DF2": -6.61}, "methods_on_its_sign": "they agree"}, {"reaction": "H₂S(g) → S(surface) + H₂(g)", "mean_from_the_starting_surface": {"r²SCAN+rVV10": -3.62, "RPBE": -2.94, "rev-vdW-DF2": -3.38}, "methods_on_its_sign": "they agree"}], "taking_off_an_atom": {"about": "The energy to take one atom of the surface into the gas, alone or with ligands from within 5 Å. PET-MAD-S ranked up to 12 unlike atoms that have enough within that reach, mostly with only their own and the nearest others, and DFT relaxed what the easiest of those left behind. That had no further search, so each value is an upper bound on its reaction's energy in this cell. A lone atom was taken from a modified site. Bonds and moves are net changes, since a like atom can drop into the hole. Only these products were tried.", "from_this_surface": [{"leaves_as": "Nb(g)", "its_unpaired_electrons_in_r²SCAN+rVV10": 5, "energy_eV": {"r²SCAN+rVV10": 7.98, "RPBE": 7.58, "rev-vdW-DF2": 8.53}, "methods_on_the_sign": "they agree", "bonds_cut": {"Nb–Nb": 6, "Nb–S": 1}, "net_bonds_gained_by_the_rest": {"Nb–S": 1}, "atoms_tried": 4, "largest_move_of_the_rest_Å": 1.25}], "from_the_starting_surface": [{"leaves_as": "Nb(g)", "its_unpaired_electrons_in_r²SCAN+rVV10": 5, "energy_eV": {"r²SCAN+rVV10": 8.08, "RPBE": 7.62, "rev-vdW-DF2": 8.63}, "methods_on_the_sign": "they agree", "bonds_cut": {"Nb–Nb": 6}, "atoms_tried": 2, "largest_move_of_the_rest_Å": 0.13}]}, "the_modified_layer": {"about": "All in r²SCAN+rVV10, as means over each group. For the surface's own atoms, two numbers are the values before and after the modification. Bonds are judged by distance. A back bond joins two of the starting surface's atoms, other than H and terminal groups, and counts as broken once it's 25% longer or another atom has gone into it. ICOHP (more negative for a stronger covalent bond, and not a bond energy) and the bond order ICOBI come from our DFT code's own, still provisional projection, and compare only between bonds of the same elements. Bader's charges are left out where their basins are in doubt. Löwdin's depend on the projection, and show only trends.", "added_atoms": [{"atoms": "3 S, bonded to 4 Nb", "height_over_those_Å": 1.61, "Bader_charge_e": -1.08, "Löwdin_charge_e": -0.35, "S–Nb": {"length_Å": 2.601, "range_Å": [2.42, 2.79], "ICOHP_eV": -2.75, "ICOBI": 0.47}}], "lowest_and_highest_added_atom_over_the_starting_top_Å": [1.65, 1.72], "mean_distance_to_the_nearest_like_added_atom_Å": {"S": 4.93}, "the_surface's_atoms": [{"atoms": "8 Nb, bonded to 1 S of the added atoms", "rise_Å": 0.03, "Bader_charge_e": [-0.1, 0.21], "change_of_Löwdin_charge_e": 0.12, "back_bonds_an_atom": {"before": 6.0, "kept": 6.0}, "kept_back_bonds": {"to": "Nb", "length_Å": [2.827, 2.835], "ICOHP_eV": [-2.13, -1.99], "ICOBI": [0.602, 0.539]}}, {"atoms": "2 Nb, bonded to 2 S of the added atoms", "rise_Å": 0.21, "Bader_charge_e": [-0.1, 0.46], "change_of_Löwdin_charge_e": 0.3, "back_bonds_an_atom": {"before": 6.0, "kept": 6.0}, "kept_back_bonds": {"to": "Nb", "length_Å": [2.827, 2.91], "ICOHP_eV": [-2.13, -1.71], "ICOBI": [0.602, 0.491]}}], "broken_back_bonds_in_the_cell": 0}, "levels_eV": {"work_function_before_and_after": {"r²SCAN+rVV10": [4.69, 4.95], "RPBE": [4.38, 4.71], "rev-vdW-DF2": [4.72, 5.04]}, "its_change": {"r²SCAN+rVV10": 0.26, "RPBE": 0.33, "rev-vdW-DF2": 0.32}}, "other_structures": {"others_that_r²SCAN+rVV10_relaxed_to_within_0.01_to_0.2_eV_a_cell": 0}, "structure": {"about": "Relaxed in r²SCAN+rVV10, in Cartesian Å, and without its 36 deepest atoms.", "cell": [[10.925, 0.0, 0.0], [-3.973, 8.427, 0.0], [0.0, 0.0, 29.0]], "added": ["S 8.44 1.40 12.94", "S 6.45 5.62 12.94", "S 2.98 1.40 12.87"], "others": ["Nb 5.46 7.73 11.43", "Nb 7.44 3.51 11.43", "Nb -0.02 7.75 11.28", "Nb 2.00 3.48 11.28", "Nb 6.88 0.65 11.25", "Nb -0.93 2.15 11.25", "Nb 4.88 4.90 11.25", "Nb -2.90 6.34 11.25", "Nb 4.56 2.15 11.20", "Nb 1.39 0.65 11.20", "Nb 2.44 6.31 11.19", "Nb -0.46 4.93 11.19", "Nb 8.44 1.40 9.04", "Nb 6.45 5.62 9.04", "Nb 3.98 7.03 9.03", "Nb 8.93 4.21 9.03", "Nb 0.99 5.62 8.97", "Nb 6.00 2.83 8.97", "Nb 6.91 8.41 8.97", "Nb 2.98 1.40 8.96", "Nb -1.46 7.03 8.96", "Nb 0.52 2.82 8.95", "Nb 3.45 4.21 8.95", "Nb 1.46 8.41 8.95"]}, "run_times": ["r²SCAN+rVV10 relaxation of the starting surface in our DFT code, with other functionals' single points (60 atoms): 4,044 s on 16 vCPUs (Intel Xeon).", "r²SCAN+rVV10 relaxations of a gas in our DFT code, with other functionals' single points, 5 runs (1 to 3 atoms): 29 to 966 s each on 8 vCPUs (AMD EPYC).", "relaxations with the treatment undone, on the learned potential PET-MAD-S (1.6): 13 s on 32 vCPUs (AMD EPYC 9755).", "r²SCAN+rVV10 relaxations of the surfaces that products leave behind, in our DFT code, with other functionals' single points, 2 runs (59 to 62 atoms): 915 to 2,612 s each on 32 vCPUs (AMD EPYC, Intel Xeon).", "basin hopping on the learned potentials PET-MAD-XS and PET-MAD-S (1.6), 2 runs (63 atoms): 406 to 493 s each on 16 vCPUs (Intel Xeon).", "r²SCAN+rVV10 relaxations of a coverage's candidates in our DFT code, with other functionals' single points (63 atoms): 1,881 s on 32 vCPUs (Intel Xeon).", "relaxations with a learned potential, and not DFT (63 atoms): 1 s on one shared H100."]}